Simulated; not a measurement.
{"formula": "Mn2Co4Zn3", "space_group": "P-3m1", "property": "electric field gradients and quadrupole couplings", "method": {"name": "r²SCAN", "program": "dft", "known_error": "In our tests on 74 crystals, none a known magnet or with a U, 83 quadrupole couplings lay typically 10% from the measured ones, but small ones can be far off, and in four salts with nearly degenerate d orbitals Fe's Mössbauer splittings were mostly 1.6 to 3 times too large."}, "notes": ["The gradients are for atoms at rest. Vzz is the tensor's principal value of largest size. A coupling is the size of eQVzz/h, for the isotope's tabulated quadrupole moment Q (Stone, IAEA, INDC(NDS)-0833, 2021). A site's number counts its element's sites in the structure's order.", "The gradients are those of the magnetic state, whose order, uneven filling of the orbitals or slight distortion can give a site a gradient or an asymmetry that the structure's symmetry forbids. Where it makes a site's atoms differ, the largest is given. An NQR line leaves out the hyperfine field of that order, which would split it.", "The remaining notes are on the crystal's structure and ground state.", "r²SCAN puts the magnetic metals Cr, Fe and Co too low in energy beside many of their compounds, so one that has been made can seem unstable, most of all where that element is among its competing phases.", "r²SCAN can give a metal moments that are too large, or that the real one lacks, and can choose the wrong order."], "caution": "Some of these results are doubtful; see the notes after them.", "structure": {"cell": {"a": 4.08, "c": 7.5}, "sites": [["Mn", "2d", "1/3", "2/3", 0.2135], ["Co", "2c", 0, 0, 0.3382], ["Co", "2d", "1/3", "2/3", 0.888], ["Zn", "1a", 0, 0, 0], ["Zn", "2d", "1/3", "2/3", 0.5631]], "relaxed_in": "r²SCAN", "starting_structure": "a calculated one from the Alexandria database"}, "values": {"sites": {"Mn": {"Vzz_1e21_V_per_m2": 1.59, "asymmetry": 0.0, "isotope": "55Mn", "quadrupole_coupling_size_MHz": 12.7, "highest_NQR_line_MHz": 3.8}, "Co1": {"Vzz_1e21_V_per_m2": 2.78, "asymmetry": 0.0, "Vzz_axis": "along c (along its bonds to Co and Zn)", "isotope": "59Co", "quadrupole_coupling_size_MHz": 28.2, "highest_NQR_line_MHz": 6.05}, "Co2": {"Vzz_1e21_V_per_m2": 1.34, "asymmetry": 0.0, "Vzz_axis": "along c (along its bonds to Mn and Zn)", "isotope": "59Co", "quadrupole_coupling_size_MHz": 13.6, "highest_NQR_line_MHz": 2.92}, "Zn1": {"Vzz_1e21_V_per_m2": 0.63, "asymmetry": 0.0, "isotope": "67Zn", "quadrupole_coupling_size_MHz": 1.84, "highest_NQR_line_MHz": 0.553}, "Zn2": {"Vzz_1e21_V_per_m2": -0.54, "asymmetry": 0.0, "isotope": "67Zn", "quadrupole_coupling_size_MHz": 1.58, "highest_NQR_line_MHz": 0.474}}}, "ground_state": {"method": "r²SCAN", "program": "dft", "energy_above_hull_meV_per_atom": 90, "magnetic_order": "ferromagnetic"}, "notes_on_the_results": {"notes": ["By Löwdin's projections, Co1's d orbitals hold 7.93 electrons, and dxy + dx²−y² − (dxz + dyz)/2 − dz² is +0.13, with z along the axis of Vzz; Co2's d orbitals hold 7.94 electrons, and dxy + dx²−y² − (dxz + dyz)/2 − dz² is +0.06, with z along the axis of Vzz. These counts move charge from anions to cations, so they compare only between sites with like neighbours, and to about 0.03 electron. A positive imbalance makes Vzz more positive, but uneven p orbitals, which aren't counted, often outweigh it.", "At Mn, Zn1 and Zn2, a coarser mesh of k-points may change the gradient by up to a quarter, or by 0.04 × 10²¹ V/m² where it is small."]}, "run_times": {"this_property": ["r²SCAN single point with electric field gradients, 2 runs (9 atoms, spin-polarised): 50 s (2,187 k-points) and 91 s (4,400 k-points) on 16 vCPUs (AMD EPYC).", "r²SCAN single point (9 atoms, 1,176 k-points, spin-polarised): 33 s on 16 vCPUs (AMD EPYC).", "Together these used 46 vCPU-minutes."]}}